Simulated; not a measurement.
{"material": "MoNi₄ on AlGaN₂(10-10)", "family": "contacts to nitride semiconductors", "design": {"semiconductor": "AlGaN2", "face": "(10-10)", "contact": "MoNi4"}, "name": "MoNi₄ on AlGaN₂(10-10)", "semiconductor": "AlGaN2", "semiconductor_face": "(10-10)", "contact": "MoNi4", "contact_structure": "relaxed from COD 1523776", "contact_space_group": "I4/m", "spin": "none, so any magnetic order is left out", "terminating_element": null, "segregated_element": null, "method": "Periodic cells of alternating semiconductor and contact, each with two interfaces and its own orientation of the contact, which takes the strain. The learned potential PET-MAD chose each cell's endings and arrangement. Our DFT code then relaxed all but the semiconductor's middle in r²SCAN (PAW, 480 eV). A barrier joins r²SCAN's Fermi level to the bulk's HSE06 band edges through the electrostatic potential in that middle, with spin–orbit coupling in the valence edge. It is the named face's, and the interface energy is the mean of that face's and the opposite one's. The interface energy is against the bulk semiconductor and the strained contact, whose strain energy is the learned potential's, at the chemical potentials given, which are in the middle of any range that is left free, and against the pure element for any added atoms. That with no reservoir has each cell at the potentials that favour it least, of those that the two crystals allow with the difference between the two mixed elements held as given. A relaxation has settled once its forces are under 0.12 eV/Å and the next step promises under 0.03 eV, or once they are under 0.35 eV/Å and two steps have gained under 0.03 eV.", "check_against_measurements": {"summary": "This method failed its comparison with measurements on such contacts. Against published electron barriers of 13 contacts on GaN and AlN, it was 1.16 eV off (root mean square), though studies of n-type and p-type layers differ by more than that among themselves. Within one study, the difference between two contacts was 1.00 eV off, which is worse than the 0.42 eV of predicting none. AlGaN₂, BN, most compounds and interface energies are unchecked. That comparison came before the search was made to favour stoichiometric faces, and a rerun of most of its cases was still worse than predicting none. The calculated gaps of GaN and AlN are 3.15 and 5.61 eV, against a measured 3.43 (Liu et al., MRS Proceedings) and 6.02 (Physical Review B 82, 075208, 2010). So these values are this method's, and aren't known to be a real contact's.", "properties": {}}, "notes": ["this face is nonpolar, but the ordered crystal's two sides differ, so the barrier is one side's, and is rough, as the potential's slope in the semiconductor's middle is followed in a straight line to the face", "every interface is clean and at 0 K; the search lets the outer 3 to 4 Å of each crystal mix, which for a reactive metal can take up most or all of the contact, as that may be only 11 Å thick", "the search is short and can miss the lowest arrangement, and the barriers have no image lowering or band bending", "the k-mesh is shifted to leave out the zone's centre, so states at a band's very edge aren't sampled; a negative barrier means that the Fermi level lies in the band, and its size is rough", "VASP supplied the band edges' small steps from the k-mesh to the true extrema, and the spin–orbit shift", "the two mixed elements' chemical potentials differ as the energies of formation of AlN and GaN do, or as nearly as the contact allows", "in choosing the cells, any more or less N than a stoichiometric face has was priced at whichever end of the semiconductor's range of chemical potentials favours it least", "AlGaN₂ is an ordered crystal, which stands for the alloy with equal parts"], "electron_barrier_eV": 2.03, "hole_barrier_eV": 2.15, "hse06_band_gap_eV": 4.18, "interface_energy_J_per_m2": 2.03, "interface_energy_with_no_reservoir_J_per_m2": 2.04, "values_are": "means over the cells", "cells_without_a_result": 0, "barrier_standard_error_eV": 0.22, "barrier_standard_error_is": "from these cells' scatter", "chemical_potentials_against_the_elements_eV": {"Al": -2.6, "Ga": -0.65, "N": -0.65, "Mo": -0.09, "Ni": -0.02}, "cells": [{"contact_face": "(001)", "contact_strains_percent": [6.3, -6.2], "area_angstrom2": 64.1, "formula": "Al36Ga40Mo15N76Ni65", "electron_barrier_eV": 2.25, "hole_barrier_eV": 1.93, "interface_energy_J_per_m2": 2.06, "rough_electron_barrier_at_the_opposite_face_eV": 1.59, "k_mesh": [4, 4, 1], "largest_force_eV_per_angstrom": 0.058, "relaxation_settled": true, "thickest_mixed_layer_angstrom": 0.0, "contact_atoms": 80, "contact_atoms_over_3.6_angstrom_from_the_semiconductors": 52, "structure_from_the_learned_potential": {"lattice_angstrom": [[-3.145, 5.098, 0.0], [-9.436, -5.098, 0.0], [5.437, 0.987, 40.54]], "species": ["Ni", "Ni", "Ni", "Mo", "Mo", "Ni", "Ni", "Ni", "Ni", "Ni", "Ni", "Ni", "Ni", "Mo", "Ni", "Ni", "Ni", "Mo", "Ni", "Ni", "N", "Ga", "N", "Ga", "N", "Ga", "Ga", "N", "Al", "N", "Al", "N", "Al", "Al", "N", "N", "N", "Ga", "N", "N", "N", "Ga", "Ga", "Ga", "N", "Al", "Al", "Al", "N", "Al", "N", "N", "N", "N", "N", "N", "Ga", "Ga", "Ga", "Ga", "Al", "N", "Al", "N", "Al", "N", "Al", "N", "Ga", "N", "Ga", "N", "Ga", "N", "Ga", "N", "Al", "N", "Al", "N", "Al", "N", "Al", "N", "Ga", "N", "Ga", "N", "Ga", "N", "Ga", "N", "Al", "N", "Al", "N", "Al", "N", "Al", "N", "Ga", "N", "Ga", "N", "Ga", "N", "Ga", "N", "Al", "N", "Al", "N", "Al", "N", "Al", "N", "Ga", "N", "Ga", "N", "Ga", "N", "Ga", "N", "Al", "N", "Al", "N", "Al", "N", "Al", "N", "Ga", "N", "Ga", "N", "Ga", "N", "Ga", "N", "Al", "Al", "Al", "Al", "N", "N", "N", "N", "N", "Ga", "N", "Ga", "Ga", "N", "Ga", "N", "Al", "N", "N", "N", "Al", "N", "Al", "Al", "N", "N", "Ga", "Ga", "N", "Ga", "Ga", "N", "Ni", "Ni", "Ni", "Ni", "Mo", "Ni", "Ni", "Ni", "Ni", "Ni", "Mo", "Mo", "Ni", "Ni", "Ni", "Ni", "Ni", "Ni", "Ni", "Ni", "Ni", "Ni", "Ni", "Ni", "Mo", "Mo", "Ni", "Ni", "Ni", "Ni", "Ni", "Ni", "Ni", "Ni", "Mo", "Mo", "Ni", "Ni", "Ni", "Ni", "Ni", "Ni", "Ni", "Ni", "Mo", "Mo", "Ni", "Ni", "Ni", "Ni", "Ni", "Ni", "Ni", "Ni", "Mo", "Mo", "Ni", "Ni", "Ni", "Ni"], "cartesian_positions_angstrom": [[-4.744, -0.208, -16.773], [-2.214, -0.323, -16.715], [-7.358, -0.223, -16.617], [-5.356, 2.166, -16.652], [-9.883, -0.358, -16.554], [-7.855, 2.222, -16.586], [-9.679, -3.037, -16.467], [-7.188, -2.922, -16.502], [-2.905, 4.73, -16.476], [-2.862, 1.98, -16.445], [-3.495, -1.384, -15.127], [-4.168, 3.443, -14.931], [-8.377, -1.574, -14.896], [-5.916, -1.158, -14.917], [-11.033, -1.834, -14.884], [-8.948, 0.974, -14.744], [-6.686, 1.24, -14.658], [-1.608, 0.674, -14.388], [-11.31, 0.572, -14.321], [-4.35, 0.866, -14.328], [-5.898, 0.06, -13.383], [-5.822, 2.868, -13.218], [-9.789, 0.615, -13.126], [-9.553, -2.426, -13.129], [-9.609, -4.46, -13.074], [-2.996, 2.71, -13.091], [-6.802, -2.572, -13.073], [-2.961, 0.651, -13.045], [-6.247, -0.069, -11.445], [-6.238, 3.21, -11.401], [-9.482, 0.007, -11.376], [-6.338, -1.936, -11.327], [-3.122, 0.008, -11.289], [-3.158, 5.13, -11.286], [-9.458, -1.881, -11.301], [-3.135, 3.241, -11.284], [-7.835, 0.558, -10.566], [-7.853, 2.506, -10.528], [-4.728, 0.562, -10.481], [-11.023, 0.582, -10.408], [-1.578, 0.588, -10.389], [-4.71, 2.52, -10.41], [-1.574, 2.542, -10.369], [-7.89, -2.564, -10.372], [-4.708, -1.914, -8.698], [-7.857, 0.015, -8.666], [-4.724, -0.018, -8.638], [-11.009, 0.004, -8.592], [-4.718, 3.2, -8.623], [-1.571, -0.003, -8.582], [-7.874, -1.872, -8.605], [-11.012, -1.885, -8.586], [-6.292, 0.571, -7.748], [-9.421, 0.589, -7.74], [-3.161, 0.568, -7.722], [-9.436, -4.514, -7.7], [-6.279, -2.545, -7.729], [-6.299, 2.536, -7.724], [-3.152, 2.533, -7.693], [-9.435, -2.549, -7.683], [-6.292, 0.009, -5.906], [-6.286, -1.887, -5.919], [-3.149, 0.002, -5.893], [-6.294, 3.205, -5.918], [-9.435, -5.092, -5.884], [-3.148, 3.211, -5.899], [-9.43, 0.017, -5.902], [-9.436, -1.876, -5.892], [-7.864, -2.548, -4.994], [-11.009, 0.584, -4.994], [-4.718, -2.548, -4.994], [-7.864, 0.584, -4.994], [-4.718, 2.55, -4.994], [-4.718, 0.584, -4.994], [-11.009, -2.548, -4.994], [-1.573, 0.584, -4.994], [-4.718, 0.012, -3.178], [-4.718, -1.881, -3.178], [-1.573, 0.012, -3.178], [-4.718, 3.217, -3.178], [-11.009, 0.012, -3.178], [-11.009, -1.881, -3.178], [-7.864, 0.012, -3.178], [-7.864, -1.881, -3.178], [-6.291, -2.548, -2.27], [-9.436, 0.584, -2.27], [-6.291, 2.55, -2.27], [-6.291, 0.584, -2.27], [-3.145, 2.55, -2.27], [-3.145, 0.584, -2.27], [-9.436, -2.548, -2.27], [-9.436, -4.514, -2.27], [-3.145, 0.012, -0.454], [-6.291, 3.217, -0.454], [-9.436, -5.086, -0.454], [-3.145, 3.217, -0.454], [-9.436, 0.012, -0.454], [-9.436, -1.881, -0.454], [-6.291, 0.012, -0.454], [-6.291, -1.881, -0.454], [-4.718, -2.548, 0.454], [-7.864, 0.584, 0.454], [-4.718, 2.55, 0.454], [-4.718, 0.584, 0.454], [-11.009, -2.548, 0.454], [-1.573, 0.584, 0.454], [-7.864, -2.548, 0.454], [-11.009, 0.584, 0.454], [-1.573, 0.012, 2.27], [-4.718, 3.217, 2.27], [-11.009, 0.012, 2.27], [-11.009, -1.881, 2.27], [-7.864, 0.012, 2.27], [-7.864, -1.881, 2.27], [-4.718, 0.012, 2.27], [-4.718, -1.881, 2.27], [-6.291, 2.55, 3.178], [-6.291, 0.584, 3.178], [-3.145, 2.55, 3.178], [-3.145, 0.584, 3.178], [-9.436, -2.548, 3.178], [-9.436, -4.514, 3.178], [-6.291, -2.548, 3.178], [-9.436, 0.584, 3.178], [-9.436, -5.086, 4.994], [-3.145, 3.217, 4.994], [-9.436, 0.012, 4.994], [-9.436, -1.881, 4.994], [-6.291, 0.012, 4.994], [-6.291, -1.881, 4.994], [-3.145, 0.012, 4.994], [-6.291, 3.217, 4.994], [-4.719, 2.552, 5.895], [-4.722, 0.589, 5.903], [-11.008, -2.546, 5.892], [-1.571, 0.588, 5.902], [-7.862, -2.546, 5.894], [-11.008, 0.588, 5.908], [-4.72, -2.545, 5.897], [-7.866, 0.589, 5.908], [-4.726, 0.015, 7.711], [-1.566, 0.013, 7.711], [-7.869, 0.016, 7.719], [-11.003, 0.013, 7.72], [-11.002, -1.881, 7.712], [-7.861, -1.877, 7.715], [-4.728, -1.878, 7.72], [-4.722, 3.216, 7.72], [-3.147, 0.589, 8.602], [-3.14, 2.548, 8.598], [-6.301, 0.588, 8.638], [-6.301, 2.548, 8.61], [-9.429, -2.558, 8.597], [-9.428, -4.514, 8.635], [-6.296, -2.545, 8.623], [-9.437, 0.592, 8.651], [-3.129, 0.017, 10.403], [-3.125, 3.234, 10.417], [-6.312, 3.233, 10.428], [-9.421, -1.863, 10.412], [-6.319, 0.03, 10.456], [-6.313, -1.851, 10.45], [-3.127, 5.109, 10.462], [-9.437, 0.011, 10.465], [-4.703, 0.641, 11.266], [-1.576, 0.619, 11.256], [-4.71, 2.652, 11.322], [-10.973, -2.54, 11.317], [-7.879, 0.641, 11.375], [-4.752, -2.486, 11.399], [-7.882, -2.529, 11.379], [-11.001, 0.602, 11.385], [-9.564, 0.555, 13.047], [-1.986, 0.593, 13.136], [-7.105, 0.643, 13.172], [-8.832, -4.39, 13.168], [-4.549, 0.596, 13.265], [-6.642, -1.874, 13.362], [-9.197, -1.899, 13.388], [-2.247, 3.192, 13.47], [-4.106, -1.884, 13.564], [-4.842, 3.162, 13.599], [-8.533, 1.787, 15.006], [-3.611, 4.586, 15.054], [-7.862, -3.212, 15.012], [-10.347, -3.18, 15.012], [-10.526, -0.554, 15.021], [-8.043, -0.666, 15.047], [-5.97, 1.745, 15.05], [-3.382, 1.897, 15.065], [-3.002, -0.505, 15.082], [-5.58, -0.668, 15.104], [-1.912, 0.703, 16.848], [-6.71, -1.98, 16.813], [-4.825, 3.191, 16.742], [-9.545, 0.604, 16.898], [-4.464, 0.646, 16.844], [-9.218, -1.926, 16.842], [-2.277, 3.223, 16.803], [-7.029, 0.582, 16.832], [-8.824, -4.427, 16.899], [-4.156, -1.949, 16.738], [-5.878, 1.901, 18.559], [-10.626, -0.663, 18.644], [-5.611, -0.66, 18.55], [-10.312, -3.209, 18.675], [-8.383, 1.926, 18.598], [-3.716, 4.429, 18.604], [-3.078, -0.661, 18.532], [-7.769, -3.167, 18.672], [-3.347, 1.906, 18.624], [-8.08, -0.624, 18.614], [-6.602, -1.846, 20.378], [-2.025, 0.535, 20.393], [-9.531, 0.648, 20.382], [-4.806, 3.111, 20.385], [-9.16, -1.885, 20.392], [-4.526, 0.582, 20.403], [-6.996, 0.648, 20.393], [-2.293, 3.173, 20.399], [-4.076, -1.884, 20.359], [-8.896, -4.485, 20.398], [-10.628, -0.646, 22.15], [-5.871, 1.881, 22.215], [-10.328, -3.213, 22.06], [-5.649, -0.689, 22.309], [-3.757, 4.413, 22.179], [-8.342, 1.951, 22.116], [-7.725, -3.132, 22.056], [-3.125, -0.692, 22.27], [-8.058, -0.632, 22.212], [-3.369, 1.889, 22.147]]}, "structure_relaxed_in_r2scan": {"lattice_angstrom": [[-3.145, 5.098, 0.0], [-9.436, -5.098, 0.0], [5.444, 0.979, 40.533]], "species": ["Ni", "Ni", "Ni", "Mo", "Mo", "Ni", "Ni", "Ni", "Ni", "Ni", "Ni", "Ni", "Ni", "Mo", "Ni", "Ni", "Ni", "Mo", "Ni", "Ni", "N", "Ga", "N", "Ga", "N", "Ga", "Ga", "N", "Al", "N", "Al", "N", "Al", "Al", "N", "N", "N", "Ga", "N", "N", "N", "Ga", "Ga", "Ga", "N", "Al", "Al", "Al", "N", "Al", "N", "N", "N", "N", "N", "N", "Ga", "Ga", "Ga", "Ga", "Al", "N", "Al", "N", "Al", "N", "Al", "N", "Ga", "N", "Ga", "N", "Ga", "N", "Ga", "N", "Al", "N", "Al", "N", "Al", "N", "Al", "N", "Ga", "N", "Ga", "N", "Ga", "N", "Ga", "N", "Al", "N", "Al", "N", "Al", "N", "Al", "N", "Ga", "N", "Ga", "N", "Ga", "N", "Ga", "N", "Al", "N", "Al", "N", "Al", "N", "Al", "N", "Ga", "N", "Ga", "N", "Ga", "N", "Ga", "N", "Al", "N", "Al", "N", "Al", "N", "Al", "N", "Ga", "N", "Ga", "N", "Ga", "N", "Ga", "N", "Al", "Al", "Al", "Al", "N", "N", "N", "N", "N", "Ga", "N", "Ga", "Ga", "N", "Ga", "N", "Al", "N", "N", "N", "Al", "N", "Al", "Al", "N", "N", "Ga", "Ga", "N", "Ga", "Ga", "N", "Ni", "Ni", "Ni", "Ni", "Mo", "Ni", "Ni", "Ni", "Ni", "Ni", "Mo", "Mo", "Ni", "Ni", "Ni", "Ni", "Ni", "Ni", "Ni", "Ni", "Ni", "Ni", "Ni", "Ni", "Mo", "Mo", "Ni", "Ni", "Ni", "Ni", "Ni", "Ni", "Ni", "Ni", "Mo", "Mo", "Ni", "Ni", "Ni", "Ni", "Ni", "Ni", "Ni", "Ni", "Mo", "Mo", "Ni", "Ni", "Ni", "Ni", "Ni", "Ni", "Ni", "Ni", "Mo", "Mo", "Ni", "Ni", "Ni", "Ni"], "cartesian_positions_angstrom": [[-4.78, -0.202, -16.782], [-2.245, -0.311, -16.687], [-7.369, -0.236, -16.592], [-5.339, 2.189, -16.656], [-9.908, -0.354, -16.545], [-7.851, 2.229, -16.586], [-9.664, -3.024, -16.425], [-7.185, -2.934, -16.501], [-2.92, 4.748, -16.482], [-2.836, 2.04, -16.46], [-3.515, -1.401, -15.123], [-4.167, 3.482, -14.907], [-8.368, -1.582, -14.87], [-5.906, -1.162, -14.901], [-11.033, -1.803, -14.844], [-8.936, 1.012, -14.721], [-6.656, 1.238, -14.649], [-1.573, 0.735, -14.423], [-11.29, 0.607, -14.338], [-4.308, 0.84, -14.398], [-5.868, 0.074, -13.367], [-5.82, 2.883, -13.229], [-9.783, 0.631, -13.115], [-9.561, -2.407, -13.115], [-9.592, -4.444, -13.069], [-3.012, 2.702, -13.088], [-6.844, -2.562, -13.066], [-2.944, 0.682, -13.048], [-6.238, -0.054, -11.465], [-6.24, 3.219, -11.39], [-9.48, 0.019, -11.376], [-6.342, -1.919, -11.309], [-3.118, 0.023, -11.314], [-3.157, 5.14, -11.297], [-9.464, -1.868, -11.271], [-3.136, 3.251, -11.267], [-7.832, 0.567, -10.55], [-7.857, 2.513, -10.542], [-4.719, 0.573, -10.47], [-11.023, 0.593, -10.395], [-1.577, 0.599, -10.381], [-4.71, 2.53, -10.416], [-1.579, 2.551, -10.37], [-7.891, -2.555, -10.372], [-4.708, -1.91, -8.69], [-7.856, 0.021, -8.675], [-4.722, -0.012, -8.649], [-11.01, 0.009, -8.597], [-4.719, 3.204, -8.612], [-1.572, 0.002, -8.59], [-7.874, -1.869, -8.59], [-11.015, -1.882, -8.571], [-6.29, 0.576, -7.741], [-9.42, 0.593, -7.733], [-3.16, 0.572, -7.715], [-9.437, -4.51, -7.694], [-6.278, -2.543, -7.734], [-6.301, 2.538, -7.729], [-3.155, 2.535, -7.695], [-9.436, -2.547, -7.686], [-6.292, 0.009, -5.911], [-6.286, -1.887, -5.912], [-3.15, 0.003, -5.898], [-6.294, 3.205, -5.911], [-9.436, -5.091, -5.888], [-3.148, 3.211, -5.892], [-9.43, 0.017, -5.906], [-9.437, -1.877, -5.885], [-7.864, -2.548, -4.994], [-11.009, 0.584, -4.994], [-4.718, -2.548, -4.994], [-7.864, 0.584, -4.994], [-4.718, 2.55, -4.994], [-4.718, 0.584, -4.994], [-11.009, -2.548, -4.994], [-1.573, 0.584, -4.994], [-4.718, 0.012, -3.178], [-4.718, -1.881, -3.178], [-1.573, 0.012, -3.178], [-4.718, 3.217, -3.178], [-11.009, 0.012, -3.178], [-11.009, -1.881, -3.178], [-7.864, 0.012, -3.178], [-7.864, -1.881, -3.178], [-6.291, -2.548, -2.27], [-9.436, 0.584, -2.27], [-6.291, 2.55, -2.27], [-6.291, 0.584, -2.27], [-3.145, 2.55, -2.27], [-3.145, 0.584, -2.27], [-9.436, -2.548, -2.27], [-9.436, -4.514, -2.27], [-3.145, 0.012, -0.454], [-6.291, 3.217, -0.454], [-9.436, -5.086, -0.454], [-3.145, 3.217, -0.454], [-9.436, 0.012, -0.454], [-9.436, -1.881, -0.454], [-6.291, 0.012, -0.454], [-6.291, -1.881, -0.454], [-4.718, -2.548, 0.454], [-7.864, 0.584, 0.454], [-4.718, 2.55, 0.454], [-4.718, 0.584, 0.454], [-11.009, -2.548, 0.454], [-1.573, 0.584, 0.454], [-7.864, -2.548, 0.454], [-11.009, 0.584, 0.454], [-1.573, 0.012, 2.27], [-4.718, 3.217, 2.27], [-11.009, 0.012, 2.27], [-11.009, -1.881, 2.27], [-7.864, 0.012, 2.27], [-7.864, -1.881, 2.27], [-4.718, 0.012, 2.27], [-4.718, -1.881, 2.27], [-6.291, 2.55, 3.178], [-6.291, 0.584, 3.178], [-3.145, 2.55, 3.178], [-3.145, 0.584, 3.178], [-9.436, -2.548, 3.178], [-9.436, -4.514, 3.178], [-6.291, -2.548, 3.178], [-9.436, 0.584, 3.178], [-9.436, -5.086, 4.994], [-3.145, 3.217, 4.994], [-9.436, 0.012, 4.994], [-9.436, -1.881, 4.994], [-6.291, 0.012, 4.994], [-6.291, -1.881, 4.994], [-3.145, 0.012, 4.994], [-6.291, 3.217, 4.994], [-4.719, 2.549, 5.9], [-4.721, 0.588, 5.892], [-11.007, -2.547, 5.899], [-1.571, 0.589, 5.89], [-7.862, -2.547, 5.904], [-11.006, 0.589, 5.898], [-4.72, -2.548, 5.904], [-7.865, 0.587, 5.9], [-4.725, 0.01, 7.713], [-1.566, 0.012, 7.71], [-7.867, 0.013, 7.725], [-11.002, 0.014, 7.724], [-11.0, -1.88, 7.706], [-7.86, -1.881, 7.713], [-4.728, -1.884, 7.714], [-4.721, 3.214, 7.709], [-3.146, 0.59, 8.586], [-3.14, 2.546, 8.602], [-6.296, 0.586, 8.624], [-6.298, 2.545, 8.616], [-9.43, -2.552, 8.616], [-9.43, -4.506, 8.613], [-6.296, -2.548, 8.636], [-9.434, 0.592, 8.642], [-3.128, 0.015, 10.402], [-3.122, 3.238, 10.396], [-6.309, 3.233, 10.411], [-9.422, -1.857, 10.418], [-6.311, 0.023, 10.458], [-6.308, -1.858, 10.445], [-3.129, 5.114, 10.45], [-9.437, 0.021, 10.48], [-4.695, 0.642, 11.25], [-1.576, 0.63, 11.231], [-4.703, 2.658, 11.321], [-10.98, -2.534, 11.332], [-7.864, 0.639, 11.354], [-4.744, -2.501, 11.406], [-7.884, -2.535, 11.402], [-11.014, 0.614, 11.342], [-9.536, 0.567, 13.202], [-1.976, 0.626, 13.123], [-7.092, 0.642, 13.17], [-8.794, -4.431, 13.188], [-4.538, 0.62, 13.256], [-6.679, -1.885, 13.38], [-9.201, -1.928, 13.427], [-2.228, 3.18, 13.482], [-4.124, -1.871, 13.553], [-4.835, 3.176, 13.567], [-8.495, 1.825, 15.052], [-3.618, 4.571, 15.072], [-7.842, -3.228, 15.046], [-10.345, -3.206, 15.038], [-10.541, -0.589, 15.065], [-8.062, -0.646, 15.054], [-5.94, 1.793, 15.052], [-3.384, 1.902, 15.058], [-3.02, -0.513, 15.066], [-5.597, -0.627, 15.074], [-1.924, 0.673, 16.852], [-6.685, -1.961, 16.815], [-4.825, 3.198, 16.76], [-9.553, 0.618, 16.893], [-4.472, 0.652, 16.846], [-9.21, -1.922, 16.853], [-2.291, 3.224, 16.822], [-7.033, 0.617, 16.83], [-8.842, -4.427, 16.907], [-4.149, -1.92, 16.754], [-5.876, 1.894, 18.573], [-10.609, -0.664, 18.645], [-5.608, -0.645, 18.565], [-10.323, -3.2, 18.665], [-8.397, 1.935, 18.612], [-3.71, 4.434, 18.622], [-3.091, -0.639, 18.559], [-7.791, -3.144, 18.659], [-3.358, 1.907, 18.627], [-8.077, -0.609, 18.609], [-6.609, -1.853, 20.378], [-2.001, 0.544, 20.401], [-9.527, 0.655, 20.394], [-4.823, 3.12, 20.395], [-9.172, -1.878, 20.388], [-4.515, 0.593, 20.413], [-7.007, 0.669, 20.398], [-2.316, 3.189, 20.41], [-4.092, -1.879, 20.373], [-8.891, -4.469, 20.412], [-10.61, -0.642, 22.157], [-5.869, 1.877, 22.219], [-10.33, -3.203, 22.077], [-5.645, -0.685, 22.298], [-3.759, 4.419, 22.176], [-8.353, 1.958, 22.142], [-7.74, -3.106, 22.075], [-3.128, -0.677, 22.268], [-8.068, -0.608, 22.216], [-3.367, 1.89, 22.169]]}}, {"contact_face": "(001)", "contact_strains_percent": [6.3, -6.2], "area_angstrom2": 64.1, "formula": "Al36Ga40Mo16N76Ni64", "electron_barrier_eV": 1.82, "hole_barrier_eV": 2.37, "interface_energy_J_per_m2": 2.0, "rough_electron_barrier_at_the_opposite_face_eV": 1.55, "k_mesh": [4, 4, 1], "largest_force_eV_per_angstrom": 0.118, "relaxation_settled": true, "thickest_mixed_layer_angstrom": 0.0, "contact_atoms": 80, "contact_atoms_over_3.6_angstrom_from_the_semiconductors": 57, "structure_from_the_learned_potential": {"lattice_angstrom": [[3.145, 5.098, 0.0], [-9.436, 5.098, 0.0], [3.2, -4.896, 40.507]], "species": ["Ni", "Ni", "Ni", "Ni", "Ni", "Ni", "Ni", "Ni", "Mo", "Mo", "Ni", "Ni", "Ni", "Ni", "Ni", "Mo", "Ni", "Mo", "Ni", "Ni", "Ga", "N", "Ga", "N", "Ga", "Ga", "N", "N", "N", "Al", "Al", "N", "N", "Al", "N", "Al", "Ga", "N", "N", "Ga", "N", "Ga", "N", "Ga", "N", "Al", "N", "Al", "Al", "N", "Al", "N", "N", "N", "N", "N", "Ga", "Ga", "Ga", "Ga", "Al", "N", "Al", "N", "Al", "N", "Al", "N", "Ga", "N", "Ga", "N", "Ga", "N", "Ga", "N", "Al", "N", "Al", "N", "Al", "N", "Al", "N", "Ga", "N", "Ga", "N", "Ga", "N", "Ga", "N", "Al", "N", "Al", "N", "Al", "N", "Al", "N", "Ga", "N", "Ga", "N", "Ga", "N", "Ga", "N", "Al", "N", "Al", "N", "Al", "N", "Al", "N", "Ga", "N", "Ga", "N", "Ga", "N", "Ga", "N", "Al", "N", "Al", "N", "Al", "N", "Al", "N", "Ga", "N", "Ga", "N", "Ga", "N", "Ga", "N", "Al", "Al", "Al", "Al", "N", "N", "N", "N", "Ga", "N", "Ga", "N", "Ga", "N", "N", "Ga", "N", "N", "Al", "N", "Al", "Al", "Al", "N", "N", "Ga", "N", "N", "Ga", "N", "Ga", "Ga", "Ni", "Ni", "Ni", "Mo", "Ni", "Ni", "Ni", "Mo", "Ni", "Ni", "Ni", "Ni", "Ni", "Mo", "Ni", "Ni", "Mo", "Ni", "Ni", "Ni", "Mo", "Mo", "Ni", "Ni", "Ni", "Ni", "Ni", "Ni", "Ni", "Ni", "Mo", "Mo", "Ni", "Ni", "Ni", "Ni", "Ni", "Ni", "Ni", "Ni", "Mo", "Mo", "Ni", "Ni", "Ni", "Ni", "Ni", "Ni", "Ni", "Ni", "Mo", "Mo", "Ni", "Ni", "Ni", "Ni", "Ni", "Ni", "Ni", "Ni"], "cartesian_positions_angstrom": [[-0.496, 3.425, -16.816], [-2.958, 7.514, -16.749], [1.79, 4.974, -16.696], [-3.856, 3.926, -16.696], [-7.508, 4.459, -16.615], [-5.074, 5.985, -16.62], [-2.757, 1.797, -16.634], [0.715, 1.383, -16.587], [-1.733, 5.446, -16.593], [-6.548, 7.859, -16.481], [0.981, 3.527, -15.048], [-4.446, 7.747, -14.995], [-1.943, 3.242, -14.939], [-4.522, 2.529, -14.932], [-6.13, 9.565, -14.803], [-5.948, 4.641, -14.784], [-3.564, 5.319, -14.732], [1.402, 5.943, -14.339], [-7.922, 6.354, -14.254], [-1.272, 5.313, -13.976], [-6.168, 7.675, -13.334], [-0.097, 0.677, -13.247], [-0.193, 2.838, -13.218], [-6.422, 5.597, -13.218], [-3.032, 7.548, -13.136], [-3.231, 2.81, -13.065], [-2.905, 5.625, -13.03], [0.181, 5.798, -12.931], [-6.286, 8.294, -11.485], [-6.294, 10.202, -11.428], [-6.302, 5.066, -11.383], [-0.026, 3.23, -11.355], [-3.133, 8.277, -11.352], [-3.12, 5.107, -11.257], [-3.158, 3.232, -11.244], [0.012, 5.11, -11.206], [-7.849, 7.625, -10.515], [-7.873, 5.663, -10.505], [-4.744, 5.677, -10.469], [-4.741, 7.637, -10.479], [1.619, 5.667, -10.418], [-1.561, 2.522, -10.4], [-1.562, 5.688, -10.362], [-1.591, 7.636, -10.373], [1.576, 3.192, -8.684], [-7.868, 5.104, -8.652], [-4.728, 8.305, -8.669], [-4.73, 5.112, -8.617], [1.596, 5.086, -8.605], [-1.569, 3.204, -8.608], [-1.572, 5.096, -8.564], [-4.723, 3.222, -8.594], [-6.304, 5.679, -7.735], [0.014, 0.573, -7.72], [-3.159, 5.684, -7.713], [0.016, 5.671, -7.707], [-6.295, 7.642, -7.733], [0.016, 2.537, -7.719], [-3.163, 7.65, -7.712], [-3.144, 2.54, -7.696], [-3.15, 5.108, -5.89], [-3.145, 3.215, -5.899], [0.005, 5.101, -5.887], [0.004, 3.207, -5.913], [-6.294, 5.11, -5.902], [-3.15, 8.313, -5.907], [0.005, 0.006, -5.896], [-6.292, 8.305, -5.92], [-4.718, 2.55, -4.994], [-1.573, 5.681, -4.994], [-1.573, 2.55, -4.994], [1.573, 5.681, -4.994], [-4.718, 7.647, -4.994], [-4.718, 5.681, -4.994], [1.573, 2.55, -4.994], [-7.864, 5.681, -4.994], [-1.573, 5.109, -3.178], [-1.573, 3.217, -3.178], [1.573, 5.109, -3.178], [1.573, 3.217, -3.178], [-4.718, 5.109, -3.178], [-4.718, 3.217, -3.178], [-7.864, 5.109, -3.178], [-4.718, 8.314, -3.178], [-3.145, 2.55, -2.27], [0.0, 5.681, -2.27], [0.0, 2.55, -2.27], [0.0, 0.584, -2.27], [-3.145, 7.647, -2.27], [-3.145, 5.681, -2.27], [-6.291, 7.647, -2.27], [-6.291, 5.681, -2.27], [0.0, 5.109, -0.454], [0.0, 3.217, -0.454], [0.0, 0.012, -0.454], [-6.291, 8.314, -0.454], [-3.145, 5.109, -0.454], [-3.145, 3.217, -0.454], [-6.291, 5.109, -0.454], [-3.145, 8.314, -0.454], [-1.573, 2.55, 0.454], [1.573, 5.681, 0.454], [1.573, 2.55, 0.454], [-7.864, 5.681, 0.454], [-4.718, 2.55, 0.454], [-1.573, 5.681, 0.454], [-4.718, 7.647, 0.454], [-4.718, 5.681, 0.454], [1.573, 5.109, 2.27], [1.573, 3.217, 2.27], [-7.864, 5.109, 2.27], [-4.718, 8.314, 2.27], [-1.573, 5.109, 2.27], [-1.573, 3.217, 2.27], [-4.718, 5.109, 2.27], [-4.718, 3.217, 2.27], [0.0, 2.55, 3.178], [0.0, 0.584, 3.178], [-6.291, 7.647, 3.178], [-6.291, 5.681, 3.178], [-3.145, 2.55, 3.178], [0.0, 5.681, 3.178], [-3.145, 7.647, 3.178], [-3.145, 5.681, 3.178], [0.0, 0.012, 4.994], [-6.291, 8.314, 4.994], [-6.291, 5.109, 4.994], [-3.145, 8.314, 4.994], [0.0, 5.109, 4.994], [0.0, 3.217, 4.994], [-3.145, 5.109, 4.994], [-3.145, 3.217, 4.994], [1.574, 2.552, 5.888], [-7.865, 5.687, 5.9], [-4.72, 7.644, 5.885], [-4.717, 5.681, 5.907], [-1.574, 2.554, 5.899], [1.57, 5.689, 5.907], [-4.715, 2.551, 5.898], [-1.573, 5.684, 5.913], [-7.865, 5.109, 7.704], [-4.716, 5.106, 7.718], [1.568, 5.116, 7.716], [-1.569, 5.112, 7.726], [1.579, 3.224, 7.703], [-4.724, 8.314, 7.701], [-1.575, 3.218, 7.734], [-4.711, 3.211, 7.735], [-3.163, 7.629, 8.578], [-6.294, 5.689, 8.613], [0.019, 2.548, 8.591], [-0.002, 0.59, 8.622], [-6.291, 7.648, 8.604], [-3.142, 5.669, 8.644], [-0.003, 5.694, 8.648], [-3.138, 2.543, 8.632], [-3.183, 8.332, 10.38], [0.06, 3.256, 10.383], [-6.284, 5.12, 10.418], [-6.267, 8.338, 10.421], [-6.301, 10.219, 10.432], [-3.151, 5.104, 10.475], [0.009, 5.141, 10.48], [-3.141, 3.214, 10.528], [-4.731, 5.698, 11.285], [-1.66, 7.658, 11.269], [-7.862, 5.724, 11.292], [1.59, 5.729, 11.323], [-1.448, 2.61, 11.339], [-1.59, 5.658, 11.395], [-4.707, 7.661, 11.384], [-7.828, 7.753, 11.389], [-1.186, 4.55, 13.097], [-4.611, 5.104, 13.107], [1.193, 6.152, 13.179], [-7.932, 5.625, 13.291], [-2.212, 6.629, 13.304], [2.387, 4.07, 13.317], [-3.578, 8.642, 13.375], [-3.243, 3.149, 13.382], [0.201, 2.592, 13.423], [-5.802, 7.198, 13.471], [-0.512, 6.429, 15.003], [-0.312, 0.794, 15.022], [-2.802, 4.876, 15.017], [0.672, 4.381, 15.038], [-6.204, 5.367, 15.047], [-4.987, 3.346, 15.047], [-4.022, 6.909, 15.062], [-5.303, 8.99, 15.047], [-1.507, 2.853, 15.05], [-7.521, 7.392, 15.089], [-3.243, 3.093, 16.845], [-7.989, 5.639, 16.826], [0.195, 2.594, 16.811], [-4.501, 5.13, 16.819], [2.423, 4.108, 16.806], [-2.259, 6.663, 16.8], [1.157, 6.152, 16.816], [-3.573, 8.689, 16.807], [-1.079, 4.633, 16.8], [-5.793, 7.169, 16.819], [-4.027, 6.916, 18.576], [0.668, 4.369, 18.58], [-0.579, 6.408, 18.581], [-5.305, 8.952, 18.578], [-1.487, 2.839, 18.584], [-6.215, 5.382, 18.563], [-2.764, 4.878, 18.581], [-7.509, 7.425, 18.573], [-5.013, 3.341, 18.574], [-0.304, 0.798, 18.586], [-7.966, 5.642, 20.325], [-3.246, 3.094, 20.342], [-4.518, 5.128, 20.326], [0.201, 2.592, 20.363], [-2.272, 6.653, 20.356], [2.424, 4.113, 20.336], [-3.548, 8.702, 20.341], [1.138, 6.148, 20.364], [-5.804, 7.165, 20.318], [-1.081, 4.619, 20.359], [0.678, 4.373, 22.116], [-4.05, 6.911, 22.069], [-5.318, 8.962, 22.064], [-0.6, 6.396, 22.161], [-6.214, 5.383, 22.101], [-1.542, 2.827, 22.131], [-7.472, 7.419, 22.09], [-2.796, 4.846, 22.11], [-0.255, 0.815, 22.096], [-4.96, 3.352, 22.11]]}, "structure_relaxed_in_r2scan": {"lattice_angstrom": [[3.145, 5.098, 0.0], [-9.436, 5.098, 0.0], [3.217, -4.884, 40.509]], "species": ["Ni", "Ni", "Ni", "Ni", "Ni", "Ni", "Ni", "Ni", "Mo", "Mo", "Ni", "Ni", "Ni", "Ni", "Ni", "Mo", "Ni", "Mo", "Ni", "Ni", "Ga", "N", "Ga", "N", "Ga", "Ga", "N", "N", "N", "Al", "Al", "N", "N", "Al", "N", "Al", "Ga", "N", "N", "Ga", "N", "Ga", "N", "Ga", "N", "Al", "N", "Al", "Al", "N", "Al", "N", "N", "N", "N", "N", "Ga", "Ga", "Ga", "Ga", "Al", "N", "Al", "N", "Al", "N", "Al", "N", "Ga", "N", "Ga", "N", "Ga", "N", "Ga", "N", "Al", "N", "Al", "N", "Al", "N", "Al", "N", "Ga", "N", "Ga", "N", "Ga", "N", "Ga", "N", "Al", "N", "Al", "N", "Al", "N", "Al", "N", "Ga", "N", "Ga", "N", "Ga", "N", "Ga", "N", "Al", "N", "Al", "N", "Al", "N", "Al", "N", "Ga", "N", "Ga", "N", "Ga", "N", "Ga", "N", "Al", "N", "Al", "N", "Al", "N", "Al", "N", "Ga", "N", "Ga", "N", "Ga", "N", "Ga", "N", "Al", "Al", "Al", "Al", "N", "N", "N", "N", "Ga", "N", "Ga", "N", "Ga", "N", "N", "Ga", "N", "N", "Al", "N", "Al", "Al", "Al", "N", "N", "Ga", "N", "N", "Ga", "N", "Ga", "Ga", "Ni", "Ni", "Ni", "Mo", "Ni", "Ni", "Ni", "Mo", "Ni", "Ni", "Ni", "Ni", "Ni", "Mo", "Ni", "Ni", "Mo", "Ni", "Ni", "Ni", "Mo", "Mo", "Ni", "Ni", "Ni", "Ni", "Ni", "Ni", "Ni", "Ni", "Mo", "Mo", "Ni", "Ni", "Ni", "Ni", "Ni", "Ni", "Ni", "Ni", "Mo", "Mo", "Ni", "Ni", "Ni", "Ni", "Ni", "Ni", "Ni", "Ni", "Mo", "Mo", "Ni", "Ni", "Ni", "Ni", "Ni", "Ni", "Ni", "Ni"], "cartesian_positions_angstrom": [[-0.516, 3.378, -16.877], [-2.966, 7.487, -16.743], [1.778, 4.95, -16.68], [-3.832, 3.926, -16.704], [-7.519, 4.451, -16.609], [-5.053, 5.989, -16.611], [-2.756, 1.809, -16.625], [0.668, 1.336, -16.581], [-1.692, 5.437, -16.582], [-6.644, 7.79, -16.395], [0.819, 3.566, -15.043], [-4.456, 7.755, -14.997], [-1.854, 3.238, -14.919], [-4.522, 2.586, -14.927], [-6.186, 9.589, -14.793], [-5.968, 4.667, -14.801], [-3.533, 5.349, -14.745], [1.378, 5.963, -14.344], [-7.892, 6.406, -14.312], [-1.256, 5.328, -14.0], [-6.123, 7.669, -13.332], [-0.106, 0.675, -13.218], [-0.169, 2.754, -13.179], [-6.42, 5.625, -13.214], [-3.013, 7.587, -13.151], [-3.228, 2.83, -13.084], [-2.88, 5.658, -13.045], [0.179, 5.8, -12.92], [-6.285, 8.3, -11.469], [-6.298, 10.203, -11.424], [-6.305, 5.084, -11.392], [-0.02, 3.235, -11.335], [-3.131, 8.295, -11.342], [-3.114, 5.124, -11.282], [-3.15, 3.246, -11.247], [0.013, 5.115, -11.209], [-7.843, 7.629, -10.511], [-7.873, 5.673, -10.489], [-4.738, 5.688, -10.466], [-4.734, 7.646, -10.483], [1.617, 5.676, -10.402], [-1.565, 2.531, -10.403], [-1.561, 5.699, -10.358], [-1.586, 7.649, -10.386], [1.579, 3.195, -8.671], [-7.867, 5.108, -8.654], [-4.726, 8.308, -8.659], [-4.727, 5.117, -8.628], [1.595, 5.091, -8.603], [-1.568, 3.209, -8.601], [-1.572, 5.103, -8.57], [-4.72, 3.226, -8.592], [-6.3, 5.682, -7.731], [0.015, 0.578, -7.713], [-3.158, 5.689, -7.709], [0.015, 5.676, -7.702], [-6.292, 7.643, -7.733], [0.016, 2.539, -7.72], [-3.16, 7.653, -7.716], [-3.144, 2.544, -7.7], [-3.15, 5.108, -5.893], [-3.144, 3.215, -5.895], [0.004, 5.102, -5.889], [0.004, 3.208, -5.908], [-6.294, 5.11, -5.905], [-3.15, 8.312, -5.904], [0.005, 0.006, -5.897], [-6.292, 8.305, -5.915], [-4.718, 2.55, -4.994], [-1.573, 5.681, -4.994], [-1.573, 2.55, -4.994], [1.573, 5.681, -4.994], [-4.718, 7.647, -4.994], [-4.718, 5.681, -4.994], [1.573, 2.55, -4.994], [-7.864, 5.681, -4.994], [-1.573, 5.109, -3.178], [-1.573, 3.217, -3.178], [1.573, 5.109, -3.178], [1.573, 3.217, -3.178], [-4.718, 5.109, -3.178], [-4.718, 3.217, -3.178], [-7.864, 5.109, -3.178], [-4.718, 8.314, -3.178], [-3.145, 2.55, -2.27], [0.0, 5.681, -2.27], [0.0, 2.55, -2.27], [0.0, 0.584, -2.27], [-3.145, 7.647, -2.27], [-3.145, 5.681, -2.27], [-6.291, 7.647, -2.27], [-6.291, 5.681, -2.27], [0.0, 5.109, -0.454], [0.0, 3.217, -0.454], [0.0, 0.012, -0.454], [-6.291, 8.314, -0.454], [-3.145, 5.109, -0.454], [-3.145, 3.217, -0.454], [-6.291, 5.109, -0.454], [-3.145, 8.314, -0.454], [-1.573, 2.55, 0.454], [1.573, 5.681, 0.454], [1.573, 2.55, 0.454], [-7.864, 5.681, 0.454], [-4.718, 2.55, 0.454], [-1.573, 5.681, 0.454], [-4.718, 7.647, 0.454], [-4.718, 5.681, 0.454], [1.573, 5.109, 2.27], [1.573, 3.217, 2.27], [-7.864, 5.109, 2.27], [-4.718, 8.314, 2.27], [-1.573, 5.109, 2.27], [-1.573, 3.217, 2.27], [-4.718, 5.109, 2.27], [-4.718, 3.217, 2.27], [0.0, 2.55, 3.178], [0.0, 0.584, 3.178], [-6.291, 7.647, 3.178], [-6.291, 5.681, 3.178], [-3.145, 2.55, 3.178], [0.0, 5.681, 3.178], [-3.145, 7.647, 3.178], [-3.145, 5.681, 3.178], [0.0, 0.012, 4.994], [-6.291, 8.314, 4.994], [-6.291, 5.109, 4.994], [-3.145, 8.314, 4.994], [0.0, 5.109, 4.994], [0.0, 3.217, 4.994], [-3.145, 5.109, 4.994], [-3.145, 3.217, 4.994], [1.575, 2.551, 5.891], [-7.865, 5.688, 5.893], [-4.722, 7.644, 5.889], [-4.717, 5.681, 5.902], [-1.575, 2.554, 5.904], [1.57, 5.691, 5.902], [-4.714, 2.551, 5.903], [-1.572, 5.685, 5.906], [-7.868, 5.11, 7.704], [-4.72, 5.109, 7.721], [1.568, 5.118, 7.718], [-1.571, 5.114, 7.726], [1.579, 3.226, 7.697], [-4.726, 8.313, 7.696], [-1.578, 3.219, 7.732], [-4.71, 3.213, 7.732], [-3.165, 7.633, 8.584], [-6.3, 5.696, 8.601], [0.019, 2.551, 8.597], [-0.0, 0.595, 8.614], [-6.295, 7.652, 8.613], [-3.143, 5.674, 8.634], [-0.004, 5.703, 8.637], [-3.14, 2.55, 8.646], [-3.192, 8.339, 10.368], [0.063, 3.27, 10.372], [-6.296, 5.125, 10.416], [-6.272, 8.34, 10.418], [-6.302, 10.225, 10.437], [-3.151, 5.118, 10.478], [0.007, 5.158, 10.478], [-3.139, 3.222, 10.534], [-4.736, 5.698, 11.262], [-1.678, 7.689, 11.296], [-7.867, 5.732, 11.29], [1.587, 5.748, 11.301], [-1.431, 2.629, 11.361], [-1.591, 5.678, 11.386], [-4.713, 7.662, 11.398], [-7.828, 7.764, 11.414], [-1.171, 4.535, 13.076], [-4.678, 5.049, 13.079], [1.234, 6.18, 13.168], [-7.923, 5.618, 13.3], [-2.199, 6.619, 13.293], [2.393, 4.074, 13.333], [-3.608, 8.603, 13.375], [-3.231, 3.163, 13.369], [0.219, 2.596, 13.427], [-5.81, 7.188, 13.481], [-0.509, 6.439, 14.989], [-0.298, 0.797, 15.016], [-2.795, 4.862, 15.001], [0.683, 4.381, 15.039], [-6.215, 5.346, 15.046], [-4.975, 3.359, 15.03], [-4.027, 6.9, 15.062], [-5.313, 8.994, 15.057], [-1.506, 2.837, 15.033], [-7.525, 7.364, 15.092], [-3.238, 3.089, 16.841], [-7.992, 5.629, 16.828], [0.202, 2.61, 16.799], [-4.483, 5.142, 16.813], [2.415, 4.095, 16.822], [-2.256, 6.655, 16.797], [1.15, 6.132, 16.81], [-3.586, 8.656, 16.792], [-1.068, 4.641, 16.79], [-5.784, 7.168, 16.825], [-4.013, 6.91, 18.577], [0.66, 4.367, 18.585], [-0.555, 6.435, 18.582], [-5.291, 8.962, 18.582], [-1.485, 2.825, 18.594], [-6.231, 5.363, 18.553], [-2.763, 4.849, 18.572], [-7.536, 7.396, 18.573], [-5.005, 3.344, 18.569], [-0.294, 0.802, 18.591], [-7.963, 5.642, 20.33], [-3.227, 3.093, 20.351], [-4.509, 5.132, 20.308], [0.212, 2.616, 20.385], [-2.266, 6.642, 20.364], [2.41, 4.1, 20.325], [-3.553, 8.678, 20.348], [1.128, 6.122, 20.378], [-5.803, 7.167, 20.3], [-1.072, 4.631, 20.382], [0.697, 4.378, 22.145], [-4.072, 6.893, 22.049], [-5.322, 8.984, 22.042], [-0.585, 6.413, 22.182], [-6.195, 5.379, 22.098], [-1.55, 2.828, 22.158], [-7.464, 7.408, 22.1], [-2.807, 4.836, 22.123], [-0.24, 0.841, 22.099], [-4.937, 3.361, 22.113]]}}], "run_times": ["structure search with the learned potential PET-MAD, 2 runs (232 atoms): 1,039 to 1,401 s each on 16 vCPUs (AMD EPYC).", "r²SCAN relaxation in our DFT code, 2 runs (232 atoms): 409 to 459 s each on 16 vCPUs (Intel Xeon).", "r²SCAN single point in our DFT code (232 atoms): 2,013 s on 60 vCPUs (Intel Xeon).", "r²SCAN single point in our DFT code (232 atoms): 248 s on 60 vCPUs (Intel Xeon)."]}